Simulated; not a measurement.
{"formula": "SnO2", "space_group": "P4_2/mnm", "property": "the electronic and static permittivities, Born charges and optical vibrations at Γ", "method": {"name": "the dielectric response, starting from the crystal as relaxed in HSEsol", "program": "our DFT code", "run_in": "HSEsol", "as_run": ["Our DFT code calculated the response to a field and the vibrations at Γ by perturbation theory in HSEsol, for the relaxed crystal."], "by_quantity": ["birefringence: HSEsol, of the electrons alone, at long wavelengths; in size", "refractive index: HSEsol, of the electrons alone, at long wavelengths"], "in_general": "Perturbation theory gives the electronic permittivity and, except in most magnets, the Born charges. Where it can't take the ground state's functional, another stands in. Harmonic vibrations give the ions' part. Against measurements, r²SCAN's electronic permittivity was typically 5% off (HSE06's 2%), at worst 31% high or 66% low, and the top frequency 3%. Across 120 crystals, r²SCAN's static permittivity was typically 4% off below 20, and 21% above. Our DFT code gives the electrons' response and force constants. A repeat uses VASP. Our own scripts take slopes where runs give only forces or Berry phases, impose symmetry and sum rules, find the modes, and apply Gonze and Lee's formulas."}, "notes": ["Our DFT code calculated the response to a field and the vibrations at Γ by perturbation theory in HSEsol, for the relaxed crystal."], "structure": {"cell": {"a": 4.719, "c": 3.172}, "sites": [["Sn", "2a", 0, 0, 0], ["O", "4f", 0.3059, 0.3059, 0]], "relaxed_in": "HSEsol", "starting_structure": "a measured one from the Crystallography Open Database"}, "values": {"electronic_permittivity": 3.88, "static_permittivity": 10.8, "refractive_index": 1.969, "birefringence": 0.092, "lowest_optical_vibration_at_Γ_in_cm⁻¹": 124, "highest_vibration_at_Γ_without_the_longitudinal_shift_in_cm⁻¹": 792, "highest_vibration_at_Γ_with_the_longitudinal_shift_in_cm⁻¹": 792}, "notes_on_the_results": {"notes": ["Electronic permittivity ε∞, with the ions held: 3.76 in the plane of a and b and 4.12 along c, with a mean of 3.88. Well below the gap and above the vibrations, the mean gives a refractive index of 1.969, and the birefringence is 0.092, with the higher index for a field along c.", "Born charges in e, as means over directions: Sn +4.29 (principal values +3.75, +4.55 and +4.57), O −2.14 (principal values −2.78, −2.27 and −1.38).", "Static permittivity, with the ions free and the cell held: 11.6 in the plane of a and b and 9.21 along c, with a mean of 10.8. Of the 6.92 that the ions add to the mean, 3.24 comes from the vibration at 248 cm⁻¹ (kinetic energy 73% O and 27% Sn), 1.70 from that at 474 cm⁻¹ (79% O and 21% Sn) and 1.11 from that at 617 cm⁻¹ (93% O). The polar vibrations' mean frequency, weighted by what each adds and taken over inverse squares, is 307 cm⁻¹.", "Optical vibrations at Γ, without the longitudinal shift, in cm⁻¹: 124, 154, 248* (×2), 292* (×2), 385, 474*, 478 (×2), 579, 617* (×2), 640, 792. Those marked * are infrared-active. The lowest one's kinetic energy is 100% O, and the highest one's 100% O. With the field that a long polar wave brings, the polar vibrations reach 770 cm⁻¹ at most, so the highest frequency is still the 792 of one that isn't polar."]}, "run_times": {"this_calculation": ["Our DFT code, HSEsol DFPT Γ-point phonons with their ground state (6 atoms, 250 k-points): 9.3 min on 16 vCPUs (Intel Xeon).", "Our DFT code, HSEsol single point (6 atoms, 54 k-points): 15 s on 16 vCPUs (Intel Xeon).", "Our DFT code, HSEsol DFPT permittivity and Born charges with their ground state (6 atoms, 54 k-points, 432-point k-mesh for the field's response in a reduced basis, 4×4×4 k-mesh for the exact exchange in that response): 9.3 min on 32 vCPUs (Intel Xeon).", "Together these used 7.5 vCPU-hours."]}}